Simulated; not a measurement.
{"formula": "C11H10CdN2O5", "space_group": "P-1", "property": "band gap under pressure", "method": {"name": "r²SCAN+rVV10, from cells of slightly less and more volume with the shape and atoms relaxed, at 0 K", "program": "dft", "known_error": "In our tests of r²SCAN on nine mostly stiff crystals without moments, the gap's dE/d ln V was on average 1.0 eV from the measured one and its dE/dP 7 meV per GPa, though a soft crystal's error per GPa can be many times that."}, "notes": ["Its molecules, chains or layers are only weakly bound to one another, so the modulus, and any slope per GPa, is rough.", "The remaining notes are on the crystal's structure and ground state.", "The gap in r²SCAN+rVV10 is typically 20 to 30% too narrow, by our tests."], "structure": {"cell": {"a": 8.026, "b": 8.144, "c": 10.204, "alpha": 65.09, "beta": 68.54, "gamma": 78.32}, "sites": [["N", "2i", 0.1017, 0.0602, 0.1484], ["N", "2i", 0.1555, 0.0479, 0.6873], ["H", "2i", 0.0402, 0.1055, 0.8879], ["H", "2i", 0.0285, 0.4872, 0.1871], ["H", "2i", 0.1581, 0.1908, 0.2705], ["H", "2i", 0.1692, 0.9384, 0.5253], ["H", "2i", 0.1714, 0.5513, 0.909], ["H", "2i", 0.1663, 0.5837, 0.3192], ["H", "2i", 0.2106, 0.0933, 0.0507], ["H", "2i", 0.2865, 0.5549, 0.4932], ["H", "2i", 0.2965, 0.5005, 0.6516], ["H", "2i", 0.4267, 0.166, 0.1023], ["Cd", "2i", 0.412, 0.1809, 0.5934], ["C", "2i", 0.0341, 0.0384, 0.819], ["C", "2i", 0.0657, 0.1156, 0.2662], ["C", "2i", 0.095, 0.9515, 0.6325], ["C", "2i", 0.1509, 0.5585, 0.1232], ["C", "2i", 0.2288, 0.5963, 0.9684], ["C", "2i", 0.2287, 0.6131, 0.1985], ["C", "2i", 0.3812, 0.6971, 0.8867], ["C", "2i", 0.3845, 0.7088, 0.1187], ["C", "2i", 0.4572, 0.7535, 0.9623], ["C", "2i", 0.4618, 0.7469, 0.7194], ["C", "2i", 0.4713, 0.7643, 0.1995], ["O", "2i", 0.2514, 0.4585, 0.595], ["O", "2i", 0.3753, 0.1742, 0.8666], ["O", "2i", 0.3843, 0.7465, 0.3369], ["O", "2i", 0.4314, 0.6543, 0.6583], ["O", "2i", 0.4407, 0.1182, 0.3589]], "relaxed_in": "r²SCAN+rVV10", "starting_structure": "a measured one from the Crystallography Open Database"}, "values": {"gap_slope_with_pressure_meV_per_GPa": -182, "gap_slope_with_log_volume_eV": 2.73, "least_direct_gap_slope_with_log_volume_eV": 2.73, "hydrostatic_bulk_modulus_GPa": 15.0}, "ground_state": {"method": "r²SCAN+rVV10", "program": "dft", "energy_above_hull_meV_per_atom": 155, "band_gap_eV": 3.32, "magnetic_order": "none"}, "notes_on_the_results": {"notes": ["With 2% less and more volume (steps of 0.02 in ln V), and the shape and atoms relaxed, the pressure changes by +0.32 and −0.27 GPa, which is a bulk modulus of 15.0 GPa. Each 1% of volume changes a by 0.54%, b by 0.28% and c by 0.07%, and the angles too.", "The r²SCAN+rVV10 gap changes by −55 meV when squeezed and by +54 meV when stretched, so dE/d ln V is 2.73 eV and dE/dP is −182.5 meV per GPa.", "The gap stays direct, so the least direct gap has nearly the same slope.", "The remaining notes are on the crystal's structure and ground state.", "Its volume ends 6% smaller than in the measured structure from which it began. The calculation leaves out thermal and zero-point expansion."]}, "run_times": {"this_property": ["r²SCAN+rVV10 relaxation in a fixed cell, 11 runs (58 atoms, 80 k-points): from 34 s (1 step) to 3.9 min (8 steps) on 16 vCPUs, summing to 24 min.", "r²SCAN+rVV10 single point with band energies, 3 runs (58 atoms, 18 k-points): from 24 s (bands at 79 k-points) to 52 s (bands at 80 k-points) on 16 vCPUs (Intel Xeon), summing to 1.8 min.", "Together these used 6.8 vCPU-hours."]}}